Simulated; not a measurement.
{"title": "F₂ breaking its F–F bond, on bare GaN(10-10)", "sort": "an etchant's dissociation", "process": "chemical etching, by neutral molecules or atoms in a vacuum, with no ions, light or solvent", "equation": "the surface + F₂(g) → 2 F (each on 1 Ga)", "notation": "A star marks an atom that is bound to the rest of the solid, a dot a dangling bond, and (g) one molecule or atom in the gas.", "surface": "bare GaN(10-10).", "molecules": ["F₂, fluorine"], "series": [{"series": "A molecule breaks one of its bonds on a bare surface (the surface: bare GaN(10-10))", "what_changes": "the etchant", "here": "F₂"}, {"series": "A molecule breaks one of its bonds on a bare surface (the etchant: F₂)", "what_changes": "the surface and its site", "here": "bare GaN(10-10)"}], "method": {"slab": "The slab was cut from the bulk crystal, with 4 bilayers and a bare, relaxed back. The lowest 2 are held. For this record DFT relaxed all but the 48 held atoms of the slab's 96 (Ga₄₈N₄₈), in a periodic cell of 10.85 by 10.35 Å at 118° (0.99 nm²) that is 25 Å high. The cell's sides and the held atoms' places were set beforehand, with our DFT code, another plane-wave PAW code.", "dft": "Plane-wave PAW DFT in VASP 6.6.1, with a cutoff of 500 eV, the Γ point alone, Gaussian smearing of 0.01 eV and a dipole correction. Each gas is one molecule in a box, at the same cutoff. The PAW datasets are VASP's F_GW_new, Ga_d and N_GW_new, whose projectors are applied in real space on slabs. Structures were converged on r²SCAN+rVV10's own forces, to 0.03 eV/Å unless a doubt says otherwise, by our optimiser, in which a learned potential only chooses the next point. Each energy is then a single point from a fresh start, with its total moment held at a whole number. Where a closed shell on a slab had orbitals that polarise easily, or a narrow gap, a start with opposed moments was tried too, and a triplet if that won, if the gap was narrow or, in r²SCAN+rVV10, if one atom had filled and empty levels close together. A molecule with a small gap was tried at other total moments. Other methods began from r²SCAN+rVV10's moments, and on a slab kept an open shell's total. The lowest state is given, and that search can miss a lower one. The values in HSE06-D3(BJ), rev-vdW-DF2 and RPBE are such single points on r²SCAN+rVV10's structures, and not those methods' own minima or saddles. RPBE has no dispersion term, so can put a state that dispersion binds, as it does a large adsorbed molecule, far too high. Short launches in RPBE start each run, seed its spins, and print the charges of r²SCAN+rVV10's orbitals, which they then hold still. Their energies and forces, of which VASP can warn, aren't used. HSE06's exact exchange is on VASP's coarser grid (PRECFOCK = Fast), which by an estimate puts about 1% of such cases off by 0.02 to 0.05 eV, or over 10% of a small value.", "search": "Paths were searched with the potential PET-MAD (PET-MAD-S 1.6, learned from r²SCAN without spin), with D3(BJ) added. From 3 choices of reacting atoms it relaxed 80 poses with the bonds half made, tried to climb from 16 of them to saddles, and drove the bonds from 10 other starts, and found 10 paths, repeats included. One of the lowest paths was then tried in DFT. A lower path, or another reaction altogether, may exist. Any barrier between the gas and the path's start wasn't searched for in DFT. Beside those counts, a second search from 38 new starts, with another learned potential, offered DFT no further path. The lowest product was sought from poses of the whole gas, and then by 210 relaxations in another learned potential, with the fragments set down at random sites or as in like cases' products. DFT relaxed 3 of the forms that those searches gave. The times that are listed leave out those searches' runs on the potentials.", "zero_point_terms": "They are harmonic, from the vibrations of 8 atoms at and around the reacting bonds, with all the others held. DFT's are from central differences of 0.03 Å, which soften the turning of an X–H, so that a free H₂'s or HF's reads up to about 200i cm⁻¹. "}, "known_errors": ["This sort of step hasn't been checked against measurements. Where 17 saddles from the same search were set against experiments, mostly for small molecules on silicon and metals, r²SCAN+rVV10's energy from the gas was off by 0.38 eV on average (70% of their mean size), and too low in 16. These checks, and any counts of repeated searches, are from calculations in our DFT code, another code. The quickest 26 of 28 steps that were searched afresh in both codes had the same sort of outcome, though in one a search found only a part of the path. Their r²SCAN+rVV10 barriers and other energies differed by a mean 0.018 eV (under 2%), and by at most 0.05 eV but for two reaction energies (0.13 and 0.28 eV), whose searches probably found different products. The other 2 weren't compared.", "In a random 44 steps with a whole barrier, a harder search from another seed moved that by a mean 0.04 eV (3%), and lowered no highest saddle by over 0.05 eV, but in two it found only a barrier 0.3 or 0.5 eV (5 or 48%) higher. Of eight with a partial or stray path, it lowered one by 1.05 eV (75% of those barriers' mean). Of 11 with no barrier, it gave a saddle in one. ", "Energies are electronic ones, extrapolated to no smearing, with no zero-point, thermal or entropy terms and no spin–orbit coupling. They hold for this slab and coverage, and the slab's size wasn't varied for this case."], "doubts": ["Some of these results are doubtful; see the notes after them."], "reacting_bonds": {"mechanism_searched": "One F–F bond parts. The halves were drawn towards open atoms of the surface, but are free to end anywhere, or to part further.", "site_and_mechanism": "with F drawn to Ga and F to N", "bonds_to_break": ["F97–F98"], "pairs_that_the_search_drew_together": ["Ga85–F97", "N91–F98"]}, "outcome": "No barrier was found along this path. DFT followed it downhill to the reacted state. It starts 0.59 eV below the reactants apart, with the gas's nearest atom 2.2 Å from one of the surface's. The lowest product found is another form of 2 F (each on 1 Ga), which leaves two unpaired electrons on the surface's anions.", "values": [{"quantity": "barrier from the path's start to its end", "definition": "No saddle was found, in r²SCAN+rVV10. The other methods didn't test that.", "eV": {"r²SCAN+rVV10": 0.0}}, {"quantity": "reaction energy", "definition": "The energy of the path's end less that of the reactants apart. It's negative where the step releases energy. The product is the minimum in which this path ends, and may not be the lowest.", "eV": {"r²SCAN+rVV10": -5.91, "HSE06-D3(BJ)": -5.62, "rev-vdW-DF2": -5.18, "RPBE": -4.85}, "agreement": "The slab's 3 methods with dispersion agree on the sign, and span 0.73 eV, or 12% of r²SCAN+rVV10's value. RPBE, without dispersion, has the same sign as r²SCAN+rVV10.", "zero_point_term_to_add_eV": {"r²SCAN+rVV10": 0.03}}, {"quantity": "reaction energy to the lowest product found", "definition": "The energy of the same bond's splitting, to the lowest product of a separate search over sites and conformers, which a learned potential proposed and DFT relaxed. No path to that product was calculated. This case's series take this value. In it F97 is bonded to Ga87; F98 is bonded to Ga88.", "eV": {"r²SCAN+rVV10": -6.38, "HSE06-D3(BJ)": -6.1, "rev-vdW-DF2": -5.61, "RPBE": -5.29}, "agreement": "The slab's 3 methods with dispersion agree on the sign, and span 0.77 eV, or 12% of r²SCAN+rVV10's value. RPBE, without dispersion, has the same sign as r²SCAN+rVV10."}], "states": {"about": "All of these are r²SCAN+rVV10's, unless a key names another method. An atom's number is its place in the cell, and a bonded neighbour is any atom within about 1.3 times the sum of the covalent radii, which at a saddle can be a mere contact. Energies count from the surface before the step, with any arriving gas far away. An atom's moment is that within its Voronoi cell. A slab's gap and edges are those of the whole thin slab at its k-points, surface states and underside included, so they aren't the material's own. Where a molecule has no bound empty level, its LUMO is a state of its box. The dipole is the whole cell's, and is positive where its positive end is on top. Bader's charges are from VASP's smooth valence density, in basins that critic2 found, and in tests lay up to 0.23 e from those of our DFT code (about 6% of Si's, and 10% of H's). ", "in_order": [{"state": "the surface before the step", "is": "a minimum", "bonded_neighbours_Å": {"Ga85": "N91 1.81, N79 1.90, N81 1.90", "N91": "Ga85 1.81, Ga76 1.89, Ga74 1.89"}, "bader_charges_e": {"Ga85": 1.5, "N91": -1.53}, "gap_eV": {"r²SCAN+rVV10": 1.92, "HSE06-D3(BJ)": 2.82}, "band_edges_from_the_vacuum_eV": {"r²SCAN+rVV10": {"highest_filled": -5.88, "lowest_empty": -3.96}, "HSE06-D3(BJ)": {"highest_filled": -6.32, "lowest_empty": -3.5}}, "dipole_e_Å": -0.02}, {"state": "the arriving gas", "is": "a molecule of F₂", "lengths_Å": {"F97–F98": 1.4}, "bonded_neighbours_Å": {"F97": "F98 1.40", "F98": "F97 1.40"}, "bader_charges_e": {"F97": 0.0, "F98": 0.0}, "homo_lumo_gap_eV": {"r²SCAN+rVV10": 4.66, "HSE06-D3(BJ)": 7.13}}, {"state": "the path's start", "is": "no minimum, but the point from which DFT's free relaxation began, as the potential's search placed it", "energy_eV": -0.59, "lengths_Å": {"F97–F98": 2.16, "Ga85–F97": 2.2, "N91–F98": 3.53}}, {"state": "the path's end", "is": "a minimum", "energy_eV": -5.91, "lengths_Å": {"F97–F98": 3.64, "Ga85–F97": 1.76, "N91–F98": 4.55}, "bonded_neighbours_Å": {"Ga85": "F97 1.76, N79 1.93, N91 1.94, N81 1.95", "N91": "Ga74 1.89, Ga76 1.91, Ga85 1.94", "F97": "Ga85 1.76", "F98": "Ga90 1.76"}, "bader_charges_e": {"Ga85": 1.77, "N91": -1.17, "F97": -0.73, "F98": -0.73, "sum over the atoms from the gas": -1.45}, "moments_muB": {"cell": 2.0, "N96": 0.86, "N91": 0.86}, "gap_eV": {"r²SCAN+rVV10": 0.84, "HSE06-D3(BJ)": 1.78}, "dipole_e_Å": -0.67, "other_bonds_since_the_reactants": "Ga90–F98 formed"}]}, "structures": {"about": "Positions in Å of the reacting groups and the atoms that hold them, with the vacuum along +z. The minima and saddles are r²SCAN+rVV10's. The slab is periodic in its plane, so two bonded atoms may be printed a cell apart.", "the path's start": "Ga74 -5.00 9.08 14.33; Ga76 -2.11 10.65 14.34; N79 -3.37 6.35 14.50; N81 -0.72 7.79 14.50; Ga85 -2.39 7.67 15.72; Ga90 -5.20 6.22 14.98; N91 -3.24 9.28 15.10; F97 -2.52 7.81 17.90; F98 -3.81 9.40 18.58", "the path's end": "Ga74 -4.95 9.11 14.21; Ga76 -2.08 10.65 14.28; N79 -3.40 6.27 14.29; N81 -0.61 7.76 14.24; Ga85 -2.28 7.54 15.20; Ga90 -5.09 6.02 15.20; N91 -3.20 9.23 14.92; F97 -1.93 7.37 16.92; F98 -5.13 5.63 16.92"}, "notes_on_the_results": {"doubts": ["The total spin changes between the reactants apart and the path's start. The crossing between the spin states wasn't calculated, and may lie higher or slow the step."]}, "run_times": ["search for the step's paths with the learned potential PET-MAD and D3(BJ) (98 atoms): 1,260 s on 16 vCPUs (AMD EPYC).", "starts for a second search with the learned potential PET-MAD and D3(BJ) (98 atoms): 285 s on 8 vCPUs (AMD EPYC).", "searches for saddles and their ends with a learned potential, and not DFT (98 atoms): 48 s on one shared H100.", "r²SCAN+rVV10 relaxation in VASP, with the learned potential PET-MAD choosing the steps (96 atoms): 570 s on 16 vCPUs (AMD EPYC).", "r²SCAN+rVV10 single point in VASP, after a rough start in RPBE, 9 runs (96 to 98 atoms): 241 to 4,897 s each on 32 vCPUs (AMD EPYC, Intel Xeon).", "r²SCAN+rVV10 relaxation of a molecule in VASP, with the learned potential PET-MAD choosing the steps (2 atoms): 123 s on 8 vCPUs (AMD EPYC).", "r²SCAN+rVV10 single point of a molecule in VASP, after a rough start in RPBE (2 atoms): 95 s on 8 vCPUs (AMD EPYC).", "r²SCAN+rVV10 search for saddles and their ends in VASP, with the learned potential PET-MAD choosing the steps, 2 runs (98 atoms): 11,327 to 15,575 s each on 32 vCPUs (AMD EPYC).", "r²SCAN+rVV10 relaxation in VASP, with the learned potential PET-MAD choosing the steps, 4 runs (98 atoms): 384 to 2,526 s each on 32 vCPUs (AMD EPYC, Intel Xeon).", "rev-vdW-DF2 single point in VASP, after a rough start in RPBE, 3 runs (96 to 98 atoms): 576 to 1,050 s each on 16 vCPUs (AMD EPYC, Intel Xeon).", "RPBE single point in VASP, after a rough start in RPBE, 3 runs (96 to 98 atoms): 303 to 926 s each on 16 vCPUs (AMD EPYC, Intel Xeon).", "HSE06-D3(BJ) single point in VASP, after a rough start in RPBE, 3 runs (96 to 98 atoms): 847 to 2,426 s each on 32 vCPUs (AMD EPYC).", "rev-vdW-DF2 single point of a molecule in VASP, after a rough start in RPBE (2 atoms): 82 s on 8 vCPUs (AMD EPYC).", "RPBE single point of a molecule in VASP, after a rough start in RPBE (2 atoms): 48 s on 8 vCPUs (AMD EPYC).", "HSE06-D3(BJ) single point of a molecule in VASP, after a rough start in RPBE (2 atoms): 30 s on 8 vCPUs (AMD EPYC).", "r²SCAN+rVV10 force constants by finite differences in VASP, 2 runs (96 to 98 atoms): 4,496 to 10,223 s each on 32 vCPUs (AMD EPYC).", "r²SCAN+rVV10 force constants by finite differences in VASP (2 atoms): 323 s on 8 vCPUs (AMD EPYC)."]}